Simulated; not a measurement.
{"material": "amorphous La₂Si₂O₇", "defect": "interstitial H", "method": "These results are calculated by density functional theory, in the hybrid HSE06 unless a key names another functional. The film is modelled by 6 periodic cells, with no surface, which were chosen from 8 for a low energy, a wide gap and few dangling bonds. First the learned potential PET-MAD-S 1.6 quenched them from the melt at about 70 K/ps, with springs to keep hot anions from pairing. r²SCAN then aged each by keeping whichever of over 100 local disturbances lowered it, and r²SCAN+rVV10 relaxed it to zero stress. Plain r²SCAN then relaxed its atoms once more. Each site is a random hollow of a cell. The film only relaxes about the defect, and isn't melted or annealed with it, so an impurity that was there during growth may be bonded otherwise. The search can move the defect by a bond or more, and to another place at each charge. Our plane-wave PAW DFT code relaxed each charge at fixed volume and spin, first in r²SCAN (500 eV) from distorted starts and from the neighbouring charges' structures, and then in HSE06 (450 eV) from the best of those, at Γ. Spin–orbit coupling and zero-point motion are left out. Charged cells have Kumagai and Oba's correction, and vertical levels that of Gake et al., both in our own code, with the film's dielectric constants from perturbation theory in r²SCAN, at Γ in one to three of its cells.", "known_error": "In our tests, mostly on vacancies, H and main-group guests in oxides and nitrides, a site's thermodynamic level in HSE06 moved by 0.05 eV in VASP at the same structures (root mean square), by 0.2 in a cell four times as large, and by 0.2 with 60% more starts, which moved a mean of six sites by 0.1. Most hardly moved, and a few by 1 eV or more. Those starts moved HSE06's vertical levels by 0.4 eV, and formation energies in both HSE06 and r²SCAN by 0.2, apart from two sites in Si₃N₄. Where we compared them, HSE06's gaps of such cells lay from about 1.5 eV under measured ones (SiO₂ and AlN) to about 1 over (Nb₂O₅), so whether a level near an edge is in a real film's gap isn't settled.", "check_against_measurements": "In HSE06, eleven vertical levels in amorphous oxides were 0.9 eV from measured absorption, photoemission and detrapping energies (root mean square), which misses our bar of 0.6, though an absorption also has the attraction that these leave out. The error in a change was 1.2 eV, against 2.1 for predicting none. HSE06's thermodynamic levels in two silicate glasses failed against redox potentials in melts: under 80% of pairs were in order, and changes were worse than predicting none. A melt compensates each charge and these cells don't, and the errors follow the defect's charge, by about 1 eV for each unit.", "definitions": "A level is the Fermi level at which two relaxed charges are equal in energy, whatever barrier lies between them. A vertical level keeps the atoms of its first charge, and has no attraction between electron and hole. Each method's edges are its own highest filled and lowest empty levels of the same cell with nothing added. They can be tail states, and they and the film's own traps can lie on the miscoordinated atoms that a fast quench leaves. U is the level at which a charge gains an electron less that at which it loses one. It is given only at sites where every carrier is on or beside the defect, so its mean needn't be the difference of the mean levels. A carrier counts as spread if under about half of it lies in a sphere of 15 atoms' volume. So small a cell can't hold a shallow, hydrogen-like state. A state with no unpaired electron is spin-restricted. Each method has its own state of each charge, which is the lowest that it found, except that one with a spread carrier has to be 0.7 eV lower to count, and one with a carrier trapped elsewhere 0.5 eV. Charges that weren't tried can be lower, as the film itself can trap further carriers. A bond is any contact within 0.45 Å of the covalent radii's sum that no third atom bridges at over 80°. Formation energies have the Fermi level at the method's own valence edge, and exchange atoms with H₂ molecules. They leave out what the glass itself gained, where undoing the defect shows a gain. An atom's spin or share is that in its Voronoi cell.", "charges_tried": ["+1", "0", "−1"], "site": "5 of 6", "place_angstrom": [4.05, 10.28, 10.54], "the_host_cells_atoms_by_number_of_bonds_in_r2scan": {"La": {"7": 4, "8": 13, "9": 3}, "O": {"2": 2, "3": 37, "4": 31}, "Si": {"4": 20}}, "structure_before_relaxing_made_from_the_r2scan_host": {"lattice_angstrom": [[11.786, 0.058, 0.11], [0.051, 11.281, -0.24], [0.107, -0.241, 11.636]], "positions_angstrom": {"La1": [4.78, 4.21, 3.66], "La2": [4.64, 8.33, 8.77], "La3": [4.33, 10.48, 3.99], "La4": [0.31, 7.92, 4.21], "La5": [5.18, 3.74, 9.41], "La6": [7.48, 11.22, 8.01], "La7": [5.59, -0.11, 11.48], "La8": [0.71, 4.44, 2.29], "La9": [8.58, 6.7, 8.09], "La10": [9.68, 0.58, 11.57], "La11": [11.52, 8.8, 8.54], "La12": [2.45, 5.19, 6.98], "La13": [11.77, 4.0, 9.86], "La14": [10.41, 7.96, 0.88], "La15": [6.3, 6.34, 0.72], "La16": [2.99, 0.35, 8.51], "La17": [12.07, 11.17, 2.31], "La18": [8.87, 5.41, 3.88], "La19": [8.49, 3.2, 6.7], "La20": [7.99, 10.57, 2.6], "O21": [4.79, 10.36, 1.65], "O22": [6.49, 4.02, 1.76], "O23": [2.78, 7.4, 10.29], "O24": [6.23, 8.9, 3.96], "O25": [8.56, 5.87, 1.37], "O26": [8.06, 9.65, 6.59], "O27": [0.55, 6.13, 5.84], "O28": [2.44, 9.76, 0.33], "O29": [11.92, 0.78, 7.49], "O30": [6.97, 8.13, 9.32], "O31": [4.5, 5.45, 10.89], "O32": [4.48, 1.74, 5.13], "O33": [2.77, 1.44, 0.52], "O34": [9.53, 3.14, 4.54], "O35": [11.97, 8.89, 2.26], "O36": [10.41, 8.49, 6.34], "O37": [2.8, 3.29, 2.46], "O38": [3.59, 2.59, 7.53], "O39": [2.21, 9.66, 9.34], "O40": [0.2, 4.15, 7.41], "O41": [1.77, 1.69, 9.85], "O42": [11.02, 6.5, 8.27], "O43": [6.56, 6.21, 3.85], "O44": [0.2, 0.73, 0.2], "O45": [4.75, 5.94, 8.18], "O46": [3.5, 8.15, 1.96], "O47": [9.35, 1.18, 7.39], "O48": [9.44, 8.17, 9.94], "O49": [12.16, 8.43, 10.85], "O50": [7.64, 8.42, 0.37], "O51": [4.57, 5.13, 5.78], "O52": [6.71, 3.13, 4.75], "O53": [9.6, 1.11, 2.65], "O54": [2.24, 4.91, 9.64], "O55": [4.41, 5.82, 2.05], "O56": [9.76, 5.34, 6.28], "O57": [11.77, 2.39, 3.24], "O58": [9.77, 10.25, 0.97], "O59": [2.67, 7.62, 7.2], "O60": [8.24, 7.52, 5.2], "O61": [10.84, 5.45, 0.23], "O62": [4.05, 9.81, 6.74], "O63": [7.81, 10.37, 10.43], "O64": [10.66, 1.94, 9.59], "O65": [0.79, 3.28, 0.23], "O66": [5.9, 7.36, 6.23], "O67": [2.18, 6.11, 0.66], "O68": [10.77, 6.39, 3.15], "O69": [6.58, 1.52, 6.77], "O70": [6.47, 0.42, 4.32], "O71": [4.89, 1.89, 2.09], "O72": [7.13, 4.95, 10.31], "O73": [6.96, 5.07, 7.14], "O74": [2.68, 8.84, 4.7], "O75": [7.47, 2.58, 9.24], "O76": [2.68, 0.6, 3.01], "O77": [1.42, 9.88, 6.72], "O78": [2.5, 3.5, 5.28], "O79": [9.9, 3.74, 2.1], "O80": [10.26, 10.76, 8.91], "O81": [7.21, 1.38, 1.05], "O82": [5.1, -0.34, 9.29], "O83": [2.03, 6.26, 3.23], "O84": [5.51, 2.39, 11.3], "O85": [0.24, 10.82, 4.57], "O86": [9.04, 3.42, 11.34], "O87": [2.29, 0.83, 6.03], "O88": [9.29, 4.47, 8.9], "O89": [9.38, 9.58, 4.1], "O90": [4.91, 8.66, 11.22], "Si91": [6.12, 2.6, 1.15], "Si92": [6.63, 7.56, 4.73], "Si93": [2.94, 5.83, 10.77], "Si94": [0.93, 11.26, 5.9], "Si95": [3.02, 6.6, 2.03], "Si96": [10.56, 0.88, 8.4], "Si97": [10.17, 2.49, 3.23], "Si98": [5.58, 5.83, 6.78], "Si99": [6.15, 1.7, 5.23], "Si100": [3.16, 2.26, 5.98], "Si101": [2.76, 8.93, 6.3], "Si102": [3.22, 1.8, 2.07], "Si103": [3.91, 9.25, 0.87], "Si104": [1.92, 8.78, 10.65], "Si105": [1.44, 1.59, 11.42], "Si106": [9.08, 8.95, 5.56], "Si107": [8.24, 3.81, 9.94], "Si108": [8.0, 8.72, 10.49], "Si109": [11.24, 5.53, 6.93], "Si110": [9.53, 4.71, 0.82], "H111": [4.05, 10.28, 10.54]}}, "gap_in_hse06_ev": 5.53, "gap_in_r2scan_ev": 4.51, "levels": [{"charges": "+1/0", "above_valence_edge_in_hse06_ev": 4.77, "below_conduction_edge_in_hse06_ev": 0.76, "above_valence_edge_in_r2scan_ev": 3.96, "notes_on_hse06": ["Here the spin changes on the atoms beside the H, and hardly on the H itself."]}, {"charges": "0/−1", "above_valence_edge_in_hse06_ev": 1.79, "below_conduction_edge_in_hse06_ev": 3.74, "above_valence_edge_in_r2scan_ev": 1.03, "notes_on_hse06": ["Here the spin changes on the atoms beside the H, and hardly on the H itself."]}, {"charges": "+1/−1", "above_valence_edge_in_hse06_ev": 3.28, "below_conduction_edge_in_hse06_ev": 2.25, "above_valence_edge_in_r2scan_ev": 2.49}], "u_by_charge_in_hse06_ev": {"0": -2.98}, "states_in_hse06": [{"charge": "+1", "unpaired_electrons": 0, "carriers": "on or beside the defect", "lowest_of_the_charges_tried_at_fermi_levels": "below 3.28 eV", "formation_energy_in_hse06_ev": -2.95, "formation_energy_in_r2scan_ev": -2.11, "correction_included_in_hse06_ev": 0.13, "bonds_of_the_added_H": "O at 0.98, La at 2.66 Å", "other_minima": [{"uncorrected_energy_over_this_in_hse06_ev": 0.19, "unpaired_electrons": 0}], "unpaired_electrons_tried_in_either_method": [0], "starts": {"HSE06": 2, "r²SCAN": 24}, "largest_force_ev_per_angstrom": 0.026, "relaxed_positions_of_atoms_that_moved_over_0.15_angstrom": {"La2": [4.51, 8.33, 8.63], "La3": [4.44, 10.5, 3.83], "La4": [0.54, 7.73, 4.04], "La6": [7.88, 10.75, 7.81], "La7": [5.67, 0.03, 11.44], "La9": [8.47, 6.52, 8.43], "La10": [9.59, 0.41, 11.76], "La11": [11.48, 8.76, 8.32], "La16": [2.77, 0.36, 8.55], "La17": [12.31, 11.29, 2.51], "La20": [8.29, 10.6, 3.11], "O21": [4.58, 10.37, 1.49], "O22": [6.65, 3.94, 2.0], "O23": [2.7, 7.37, 10.16], "O26": [8.93, 8.64, 7.38], "O27": [0.44, 5.95, 5.68], "O28": [2.17, 9.49, 0.39], "O29": [11.92, 0.89, 7.72], "O30": [6.81, 8.3, 9.15], "O31": [4.56, 5.56, 10.74], "O32": [4.48, 1.55, 5.29], "O35": [11.58, 9.13, 2.46], "O36": [10.9, 8.63, 5.83], "O39": [1.99, 9.65, 9.31], "O41": [1.65, 1.63, 9.95], "O42": [10.95, 6.55, 8.13], "O43": [6.76, 6.25, 3.79], "O44": [0.15, 0.65, 0.37], "O45": [4.67, 6.09, 8.03], "O46": [3.93, 7.86, 1.32], "O47": [9.35, 1.2, 7.6], "O48": [9.12, 7.96, 10.28], "O49": [12.01, 8.29, 10.72], "O50": [6.88, 8.45, 0.22], "O51": [4.58, 5.43, 5.62], "O52": [6.63, 3.05, 5.08], "O53": [9.75, 1.07, 2.66], "O54": [2.32, 4.85, 9.49], "O55": [4.48, 5.56, 1.98], "O58": [9.24, 10.02, 1.09], "O59": [2.41, 7.71, 6.94], "O60": [8.52, 7.77, 4.83], "O64": [10.62, 1.85, 9.88], "O66": [6.28, 7.35, 6.21], "O67": [2.25, 5.95, 0.48], "O68": [10.92, 6.3, 2.99], "O69": [6.64, 1.12, 6.84], "O72": [7.26, 5.05, 10.25], "O73": [6.81, 4.95, 7.26], "O74": [2.64, 9.11, 4.57], "O77": [1.35, 10.07, 6.65], "O78": [2.74, 3.55, 5.32], "O82": [5.18, 0.2, 9.07], "O83": [2.2, 6.39, 2.98], "O84": [5.63, 2.56, 11.39], "O85": [-0.02, 11.32, 4.67], "O86": [8.92, 3.39, 11.44], "O87": [2.17, 1.02, 6.16], "O88": [9.41, 4.31, 8.97], "O89": [8.75, 10.28, 5.42], "O90": [4.51, 9.29, 10.74], "Si92": [6.84, 7.61, 4.65], "Si93": [2.98, 5.8, 10.6], "Si94": [0.79, 11.5, 5.98], "Si95": [3.2, 6.47, 1.75], "Si96": [10.55, 0.88, 8.62], "Si99": [6.14, 1.56, 5.38], "Si101": [2.64, 9.1, 6.18], "Si103": [3.8, 9.3, 0.59], "Si104": [1.75, 8.68, 10.58], "Si105": [1.36, 1.51, 11.52], "Si106": [9.33, 8.85, 5.82], "Si108": [7.69, 8.71, 10.51], "H111": [5.54, 11.99, 8.05]}}, {"charge": "0", "unpaired_electrons": 1, "carriers": "on or beside the defect", "formation_energy_in_hse06_ev": 1.82, "formation_energy_in_r2scan_ev": 1.84, "bonds_of_the_added_H": "O at 0.98, La at 2.50, La at 2.69 Å", "atoms_with_most_spin": [{"atom": "La16", "spin": 0.25, "from_the_added_atom_angstrom": 2.7, "bonds": "O at 2.22, O at 2.42, O at 2.48, O at 2.60, O at 2.61, H at 2.69, O at 2.70, O at 2.90 Å"}, {"atom": "La7", "spin": 0.19, "from_the_added_atom_angstrom": 3.2, "bonds": "O at 2.42, O at 2.42, O at 2.45, O at 2.49, O at 2.52, O at 2.55, O at 2.98, O at 3.18 Å"}, {"atom": "La5", "spin": 0.18, "from_the_added_atom_angstrom": 3.6, "bonds": "O at 2.35, O at 2.36, O at 2.44, O at 2.62, O at 2.67, O at 2.71, O at 3.16 Å"}], "other_minima": [{"uncorrected_energy_over_this_in_hse06_ev": 0.05, "unpaired_electrons": 1, "carriers": "some trapped elsewhere in the film"}], "unpaired_electrons_tried_in_either_method": [1], "starts": {"HSE06": 3, "r²SCAN": 27}, "largest_force_ev_per_angstrom": 0.017, "relaxed_positions_of_atoms_that_moved_over_0.15_angstrom": {"La2": [4.62, 8.39, 8.5], "La3": [4.43, 10.48, 3.79], "La4": [0.43, 7.84, 4.03], "La6": [7.92, 10.72, 7.79], "La7": [5.66, 0.14, 11.26], "La9": [8.6, 6.55, 8.25], "La10": [9.57, 0.45, 11.75], "La15": [6.31, 6.18, 0.73], "La16": [2.89, 0.44, 8.63], "La17": [12.28, 11.27, 2.47], "La20": [8.29, 10.58, 3.1], "O21": [4.75, 10.41, 1.43], "O22": [6.69, 3.91, 2.1], "O26": [8.13, 10.12, 5.57], "O28": [2.38, 9.61, 0.33], "O29": [11.96, 0.72, 7.74], "O30": [7.08, 8.36, 8.94], "O32": [4.44, 1.57, 5.27], "O36": [9.69, 8.62, 7.0], "O39": [2.04, 9.67, 9.3], "O41": [1.56, 1.66, 9.92], "O44": [0.13, 0.73, 0.37], "O46": [4.01, 7.9, 1.33], "O48": [9.37, 8.12, 10.08], "O50": [7.13, 8.24, 0.04], "O52": [6.64, 3.02, 5.08], "O55": [4.41, 5.58, 2.01], "O58": [9.4, 10.05, 1.12], "O59": [2.66, 7.65, 6.97], "O62": [3.86, 9.93, 6.74], "O64": [10.6, 1.91, 9.82], "O67": [2.22, 6.06, 0.5], "O68": [10.91, 6.27, 3.07], "O69": [6.61, 1.15, 6.87], "O72": [7.24, 5.09, 10.2], "O74": [2.67, 9.02, 4.55], "O77": [1.19, 9.79, 6.52], "O82": [5.46, -0.35, 8.83], "O83": [2.15, 6.49, 2.99], "O84": [5.73, 2.65, 11.47], "O85": [-0.02, 11.21, 4.67], "O86": [8.91, 3.45, 11.42], "O87": [2.17, 0.88, 6.16], "O88": [9.38, 4.34, 8.93], "O89": [9.95, 8.94, 4.19], "O90": [4.73, 9.23, 10.72], "Si91": [6.25, 2.61, 1.3], "Si93": [2.99, 5.83, 10.62], "Si94": [0.8, 11.34, 5.99], "Si95": [3.18, 6.54, 1.78], "Si96": [10.57, 0.89, 8.6], "Si99": [6.11, 1.55, 5.39], "Si101": [2.65, 9.03, 6.16], "Si103": [3.98, 9.32, 0.55], "Si108": [7.86, 8.71, 10.38], "H111": [5.57, 11.57, 7.85]}}, {"charge": "−1", "unpaired_electrons": 0, "lowest_of_the_charges_tried_at_fermi_levels": "above 3.28 eV", "formation_energy_in_hse06_ev": 3.62, "formation_energy_in_r2scan_ev": 2.87, "correction_included_in_hse06_ev": 0.11, "bonds_of_the_added_H": "La at 2.20, La at 2.25, La at 2.31 Å", "unpaired_electrons_tried_in_either_method": [0], "starts": {"HSE06": 1, "r²SCAN": 20}, "largest_force_ev_per_angstrom": 0.011, "relaxed_positions_of_atoms_that_moved_over_0.15_angstrom": {"La7": [5.43, 0.17, 11.38], "La9": [8.51, 6.55, 8.29], "La15": [6.29, 6.37, 0.57], "La17": [11.94, 11.22, 2.38], "O21": [4.92, 10.31, 1.49], "O22": [6.61, 3.98, 2.02], "O26": [8.15, 9.51, 6.76], "O28": [2.75, 9.77, 0.03], "O29": [11.82, 0.66, 7.53], "O30": [7.0, 8.03, 9.46], "O31": [4.46, 5.31, 10.88], "O32": [4.38, 1.63, 5.17], "O36": [10.53, 8.6, 6.18], "O39": [2.14, 9.62, 9.19], "O46": [3.35, 8.29, 2.03], "O52": [6.59, 3.04, 4.86], "O55": [4.47, 5.99, 2.06], "O69": [6.5, 1.36, 6.8], "O82": [5.15, -0.77, 9.34], "O84": [5.73, 2.57, 11.47], "O89": [9.21, 9.83, 4.18], "O90": [5.04, 8.06, 11.44], "Si91": [6.22, 2.61, 1.32], "Si99": [6.04, 1.6, 5.27], "Si103": [4.04, 9.13, 0.83], "H111": [4.53, 12.8, 9.53]}}]}